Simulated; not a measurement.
{"formula": "Sc2ZnIn", "space_group": "Fm-3m", "property": "magnetic moments under pressure", "method": {"name": "r²SCAN, from cells of slightly less and more volume with the shape and atoms relaxed, at 0 K", "program": "dft", "known_error": "In our tests of r²SCAN on three strongly magnetic metals, the net moment's fall with pressure was within 12% of the measured one in two of them, but three times too small in YFe₂, and in 29 crystals whose d ln m/d ln V was 1 or more, another meta-GGA found no magnetic order in half, and typically differed by a factor of two in the rest."}, "caution": "The crystal's structure or ground state is in some doubt; see the notes after the results.", "values": {"log_moment_slope_with_log_volume": null, "hydrostatic_bulk_modulus_GPa": 76.9}, "structure": {"cell": {"a": 6.894}, "sites": [["Sc", "8c", 0.25, 0.25, 0.25], ["Zn", "4a", 0, 0, 0], ["In", "4b", 0.5, 0.5, 0.5]], "relaxed_in": "r²SCAN", "starting_structure": "a calculated one from the Materials Project"}, "ground_state": {"method": "r²SCAN", "program": "dft", "energy_above_hull_meV_per_atom": 23, "magnetic_order": "ferromagnetic", "kind_of_order_is_decided_in_this_method": false}, "notes_on_the_results": {"notes": ["With 2% less and more volume (steps of 0.02 in ln V), and the shape and atoms relaxed, in the same magnetic order, the pressure changes by +1.61 and −1.47 GPa, which is a bulk modulus of 76.9 GPa.", "The moments are too weak for a slope, at 0.043 μB per atom. From the squeezed cell to the stretched one, the integral of the spin density's size is 0.034, 0.043 and 0.053 μB per atom.", "The remaining notes are on the crystal's structure and ground state.", "Another structure of this formula, one from Alexandria in space group P4/mmm, lies 19 meV per atom below the crystal.", "The magnetic order is undecided, since the lowest states are too close to rank with confidence. DFT often gives a metal weak moments that the real one lacks, so this one's may not be real."]}, "run_times": {"this_property": ["r²SCAN relaxation in a fixed cell, 3 runs (4 atoms, 14×14×14 k-mesh, spin-polarised, 1 step): 6 to 18 s each on 16 vCPUs (Intel Xeon), summing to 34 s."]}}